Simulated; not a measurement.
{"property": "energy of a planar fault", "host": "GaN", "host_structure": "wurtzite", "fault": "I2 stacking fault on (0 0 0 1)", "condition": "+3% of normal strain", "series": ["The I2 stacking fault on (0 0 0 1) in wurtzite GaN, by normal strain"], "definition": "The energy is the excess over the perfect crystal, for each unit of the fault's area. The strain lies along the normal, with the plane's lattice held. Every functional's energy is at r²SCAN's constant normal stress, and counts the work done against that, which is most of the strain's effect, so their agreement on it says little.", "method": "r²SCAN, with plane waves and PAW, in a periodic cell of 36 atoms with no vacuum, and one fault in its 48 Å. The stacking defines the structure, so none was searched for. The atoms and the cell relaxed along the normal, keeping the threefold symmetry. The plane waves faded out smoothly about a cutoff of 510 eV, with Gaussian smearing of 0.01 eV, and energies are taken to zero width. It was relaxed on 9×9×1 k-points, and its energy is on 14×14×1 (generalised). The DFT code's search for lower electronic states ran on each final structure, and included magnetic ones. HSE06, PBEsol and LDA repeated it as single points on r²SCAN's structures, at 480, 480 and 480 eV. The structures were scaled by 1.000 for PBEsol and 0.991 for LDA, which brings the pure host to that functional's own volume. HSE06 took the coarser mesh, and its energies add r²SCAN's change from that to the finer one. TASK gave band edges alone. There is no spin–orbit coupling, and no vibration or temperature. Neighbours are listed out to 2.37 Å, or to 1.22 times the nearest one's distance if that is more.", "known_errors": "Against measured intrinsic, I2 and single Shockley faults in 20 semiconductors, the median error was 10% (6 mJ/m²) in r²SCAN, 11% in HSE06, 18% in PBEsol and 29% in LDA. r²SCAN missed by a factor of 1.7 to 4.6 in ZnO, where it was low, and in GaN, InN, BeO, ZnS and ZnSe, where it was high. Other stackings' energies weren't checked. Cells half as long again moved 14 faults' energies by 1.2 mJ/m² (0.5%) on average, and at most by 9 (2.5%). The effect of strain or of carriers hasn't been checked against measurements.", "fault_energy_mJ_per_m2": {"r2SCAN": 43.6, "HSE06": 57.6, "PBEsol": 35.7, "LDA": 34.9}, "agreement": "The methods agree on the sign. They span 22.7, or 53% of their mean size.", "band_edges": {"about": "These are one-electron levels of the repeated cell, with no exciton. Each shift is from the perfect crystal's edge, aligned by the atoms' potentials midway between faults, and a narrowing over the gap means that the bands overlap. r²SCAN looked for the edges at the crystal's valleys and along lines of the plane's zone, and the other functionals took its best k-points, which are in the cell's first two reciprocal vectors. A share is a level's within 6 Å of a fault's middle, where 28% of the atoms lie. A level that the fault binds weakly or repels depends on the faults' spacing, and on the field that their steps of potential leave between them. A shift away from the gap comes from the repetition, and a lone fault has none. Against 12 measured falls of an exciton's energy at stacking faults, HSE06's narrowing had a median error of 23% (0.03 eV). It was within 15% for six of seven faults in 4H-SiC and 78% too large for the (4,1) fault, and 31 to 52% too small in GaN, ZnO and GaAs. Other boundaries' levels weren't checked. Cells half as long again moved five narrowings by 0.02 eV (14%) on average, and more than doubled 3C-SiC's, which is polar.", "HSE06": {"perfect_gap_eV": 2.864, "narrowing_eV": 0.047, "last_filled_level": {"shift_eV": 0.022, "share_near_a_fault": 0.32, "k_in_the_plane": [0.0, 0.0]}, "first_empty_level": {"shift_eV": -0.025, "share_near_a_fault": 0.35, "k_in_the_plane": [0.0, 0.0]}}, "r2SCAN": {"perfect_gap_eV": 2.036, "narrowing_eV": 0.042, "last_filled_level": {"shift_eV": 0.02, "share_near_a_fault": 0.32, "k_in_the_plane": [0.0, 0.0]}, "first_empty_level": {"shift_eV": -0.022, "share_near_a_fault": 0.34, "k_in_the_plane": [0.0, 0.0]}}, "TASK": {"perfect_gap_eV": 2.759, "narrowing_eV": 0.054, "last_filled_level": {"shift_eV": 0.026, "share_near_a_fault": 0.34, "k_in_the_plane": [0.0, 0.0]}, "first_empty_level": {"shift_eV": -0.029, "share_near_a_fault": 0.36, "k_in_the_plane": [0.0, 0.0]}}, "agreement_on_the_narrowing": "The methods agree on the sign. They span 0.012, or 25% of their mean size."}, "rise_in_an_electron's_potential_energy_across_the_fault_towards_the_cation_face_eV": {"r2SCAN": -0.132, "HSE06": -0.144, "PBEsol": -0.122, "LDA": -0.12}, "at_the_fault_r2SCAN": {"energy_for_each_cell_of_the_plane_meV": 23.9, "area_of_that_cell_ang2": 8.78, "on_the_coarser_mesh_mJ_per_m2": 43.6, "expansion_along_the_normal_ang": 0.008, "layers_by_cubic_or_hexagonal_stacking": "hhhhhhhhcchhhhhhhh", "nearest_inequivalent_atoms": [{"element": "Ga", "height_ang": -5.0, "stacking": "hexagonal", "neighbours_ang": "3 N at 1.959, 1 N at 1.991", "bader_charge_e": 1.65}, {"element": "N", "height_ang": -3.01, "stacking": "hexagonal", "neighbours_ang": "3 Ga at 1.959, 1 Ga at 1.991", "bader_charge_e": -1.65}, {"element": "Ga", "height_ang": -2.33, "stacking": "cubic", "neighbours_ang": "3 N at 1.959, 1 N at 1.993", "bader_charge_e": 1.65}, {"element": "N", "height_ang": -0.34, "stacking": "cubic", "neighbours_ang": "3 Ga at 1.960, 1 Ga at 1.993", "bader_charge_e": -1.64}, {"element": "Ga", "height_ang": 0.34, "stacking": "cubic", "neighbours_ang": "3 N at 1.960, 1 N at 1.993", "bader_charge_e": 1.64}, {"element": "N", "height_ang": 2.33, "stacking": "cubic", "neighbours_ang": "3 Ga at 1.960, 1 Ga at 1.993", "bader_charge_e": -1.65}, {"element": "Ga", "height_ang": 3.01, "stacking": "hexagonal", "neighbours_ang": "3 N at 1.960, 1 N at 1.991", "bader_charge_e": 1.64}, {"element": "N", "height_ang": 5.0, "stacking": "hexagonal", "neighbours_ang": "3 Ga at 1.959, 1 Ga at 1.991", "bader_charge_e": -1.65}]}, "perfect_crystal_r2SCAN": {"space_group": "P6_3mc (186)", "unstrained_cell_to_which_the_indices_refer": {"a_ang": 3.184, "b_ang": 3.184, "c_ang": 5.184, "alpha": 90.0, "beta": 90.0, "gamma": 120.0}, "bulk_modulus_at_fixed_shape_and_sites_GPa": 197, "unstrained_gap_eV": 2.37, "stress_xx_yy_zz_GPa_tension_positive": [2.4, 2.4, 11.4], "atoms": [{"element": "N", "neighbours_ang": "3 Ga at 1.959, 1 Ga at 1.992", "bader_charge_e": -1.65}, {"element": "Ga", "neighbours_ang": "3 N at 1.959, 1 N at 1.992", "bader_charge_e": 1.65}]}, "structure_r2SCAN": {"space_group": "R3m (160)", "cell_ang": [[3.184, 0.0, 0.0], [1.592, 2.757, 0.0], [-1.592, -0.919, 48.067]], "atoms_ang": ["Ga 0.000 0.000 -0.004", "N 0.000 0.000 1.987", "Ga 3.184 1.838 2.666", "N 3.184 1.838 4.657", "Ga 0.000 0.000 5.336", "N 0.000 0.000 7.328", "Ga 3.184 1.838 8.006", "N 3.184 1.838 9.998", "Ga 0.000 0.000 10.676", "N 0.000 0.000 12.668", "Ga 3.184 1.838 13.346", "N 3.184 1.838 15.338", "Ga 0.000 0.000 16.016", "N 0.000 0.000 18.008", "Ga 3.184 1.838 18.686", "N 3.184 1.838 20.678", "Ga 0.000 0.000 21.356", "N 0.000 0.000 23.349", "Ga 1.592 0.919 24.029", "N 1.592 0.919 26.022", "Ga 3.184 1.838 26.703", "N 3.184 1.838 28.694", "Ga 1.592 0.919 29.373", "N 1.592 0.919 31.364", "Ga 3.184 1.838 32.043", "N 3.184 1.838 34.034", "Ga 1.592 0.919 34.713", "N 1.592 0.919 36.704", "Ga 3.184 1.838 37.383", "N 3.184 1.838 39.374", "Ga 1.592 0.919 40.053", "N 1.592 0.919 42.044", "Ga 3.184 1.838 42.723", "N 3.184 1.838 44.714", "Ga 1.592 0.919 45.393", "N 1.592 0.919 47.384"]}, "run_times": ["r²SCAN relaxation of the perfect crystal, in the DFT code (4 atoms): 12 s on 8 vCPUs (AMD EPYC).", "r²SCAN relaxation of a fault, with single points of it and of the perfect crystal, in the DFT code (36 atoms): 115 s on 16 vCPUs (AMD EPYC).", "HSE06 single points on r²SCAN's structures, in the DFT code (36 atoms): 24 s on one H200.", "PBEsol search for the perfect crystal's volume, in the DFT code (4 atoms): 4 s on 8 vCPUs (AMD EPYC).", "PBEsol single points on r²SCAN's structures, in the DFT code (36 atoms): 48 s on 16 vCPUs (AMD EPYC).", "LDA search for the perfect crystal's volume, in the DFT code (4 atoms): 4 s on 8 vCPUs (AMD EPYC).", "LDA single points on r²SCAN's structures, in the DFT code (36 atoms): 48 s on 16 vCPUs (AMD EPYC).", "TASK single points on r²SCAN's structures, in the DFT code (36 atoms): 82 s on 16 vCPUs (AMD EPYC)."]}